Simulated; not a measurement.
{"formula": "HfPd14Cu", "space_group": "P4/mmm", "property": "relaxed structure and formation energy", "method": {"name": "r²SCAN", "program": "dft", "known_error": "On alloys and other crystals with few anions or none in our tests, it missed measured formation enthalpies by 0.05 eV per atom and volumes by 1.5% on average. Its competing phases and elements may have used any of our builds. Put on one zero, their energies agreed within 0.13 meV per atom in nine of ten, but about one magnetic run in fifty ended in another state."}, "notes": ["A learned potential took the relaxation's first steps, and DFT finished it. No distortion of lower symmetry was looked for, except any that an order of spins or orbitals brings, so the crystal may be unstable against one.", "The values with spin–orbit coupling rest on a further run, with no atom moved. All the others leave it out.", "The hull is built from a list of measured and predicted phases of these elements, in the same method. Most of those were relaxed by a learned potential and then loosely by DFT, which in a few left the potential's cell as it was.", "In our tests the cohesive energies of 22 transition metals missed by 0.4 eV per atom on average, and a compound carries its elements' errors in proportion.", "The states at the Fermi level are averaged over about 0.1 eV.", "A label such as Pd1 counts that element's sites, in the structure's order.", "The formation energy is relative to hcp Hf, fcc Pd (ferromagnetic in r²SCAN, unlike the real metal; the moments lower that metal by about 10 meV per Pd atom) and fcc Cu.", "Our list of phases has no other structure of this formula, so none was compared."], "values": {"formation_energy_eV_per_atom": -0.25, "energy_above_hull_meV_per_atom": 20, "cohesive_energy_eV_per_atom": 4.48, "band_gap_eV": 0.0, "states_at_fermi_level_per_eV_per_atom": 1.03, "unenhanced_sommerfeld_coefficient_mJ_per_K2_per_mol_of_atoms": 2.42, "density_g_per_cm3": 11.99, "volume_Å3_per_atom": 15.0, "magnetic_order": "none", "formation_energy_with_spin_orbit_eV_per_atom": -0.25, "band_gap_with_spin_orbit_eV": 0.0, "states_at_fermi_level_with_spin_orbit_per_eV_per_atom": 1.01, "dimensions_of_bonding": 3, "is_polar": false, "nearest_neighbours_Å": {"Pd–Cu": 2.74, "Pd–Pd": 2.74, "Hf–Pd": 2.75}, "neighbours": {"Hf": "12 Pd (8 at 2.75 and 4 at 2.77 Å) [cuboctahedron]", "Pd1, Pd2 and Pd3": "12 Pd at 2.77 to 2.79 Å [cuboctahedron]", "Pd4": "8 Pd at 2.74 Å, 2 Hf at 2.77 Å and 2 Cu at 2.77 Å [cuboctahedron]", "Pd5": "1 Cu at 2.74 Å, 10 Pd at 2.74 to 2.79 Å and 1 Hf at 2.75 Å [cuboctahedron]", "Cu": "12 Pd (8 at 2.74 and 4 at 2.77 Å) [cuboctahedron]"}, "shortest_distances_of_other_pairs_Å": {"Hf–Cu": 3.92}, "lowest_mixture_of_other_formulas": [{"formula": "HfPd8", "space_group": "I4/mmm", "share_of_atoms": 0.562, "formation_energy_eV_per_atom": -0.453, "structure_is_from": "Alexandria"}, {"formula": "Pd", "share_of_atoms": 0.312}, {"formula": "PdCu", "space_group": "Pm-3m", "share_of_atoms": 0.125, "formation_energy_eV_per_atom": -0.124, "structure_is_from": "the Materials Project"}], "energy_above_that_mixture_meV_per_atom": 20}, "structure": {"cell": {"a": 5.545, "c": 7.804}, "sites": [["Hf", "1a", 0, 0, 0], ["Pd", "1b", 0, 0, 0.5], ["Pd", "1d", 0.5, 0.5, 0.5], ["Pd", "2e", 0, 0.5, 0.5], ["Pd", "2f", 0, 0.5, 0], ["Pd", "8r", 0.2509, 0.2509, 0.2458], ["Cu", "1c", 0.5, 0.5, 0]], "relaxed_in": "r²SCAN", "before_relaxation": {"source": "a calculated one from the Alexandria database", "space_group": "P4/mmm", "cell": {"a": 5.619, "c": 7.865}, "sites": [["Hf", "1a", 0, 0, 0], ["Pd", "1b", 0, 0, 0.5], ["Pd", "1d", 0.5, 0.5, 0.5], ["Pd", "2e", 0, 0.5, 0.5], ["Pd", "2f", 0, 0.5, 0], ["Pd", "8r", 0.2506, 0.2506, 0.2457], ["Cu", "1c", 0.5, 0.5, 0]]}}, "notes_on_the_results": {"notes": ["No lower state came from starting with parallel or opposed spins."]}, "run_times": {"relaxation_and_ground_state": ["The learned potential PET-MAD, first guess at the structure, which DFT may not use (16 atoms): 17 s on 4 vCPUs (AMD EPYC).", "r²SCAN single point, 8 runs (16 atoms): from 17 s (150 k-points, light settings) to 57 s (150 k-points, spin-polarised, light settings) on 4 vCPUs (Intel Xeon), summing to 5.6 min.", "r²SCAN single point, 4 runs (16 atoms): from 18 s to 28 s (both of those: 150 k-points, spin-polarised, light settings) on 16 vCPUs (Intel Xeon), summing to 93 s.", "r²SCAN relaxation (16 atoms, 150 k-points, 6 steps): 8 s on 16 vCPUs (AMD EPYC).", "r²SCAN single point with band energies (16 atoms, 245 k-points, bands at 100 k-points): 19 s on 16 vCPUs (Intel Xeon).", "r²SCAN single point with density of states (16 atoms, 72 k-points, 576-point k-mesh for the density of states): 27 s on 16 vCPUs (Intel Xeon).", "r²SCAN+SOC single point with density of states (16 atoms, 72 k-points, 576-point k-mesh for the density of states): 55 s on 16 vCPUs (Intel Xeon).", "Together these used 78 vCPU-minutes."]}}